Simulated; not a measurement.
{"formula": "Tl3InSe2", "space_group": "C2/m", "property": "orbital make-up of the electronic states", "method": {"name": "r²SCAN+rVV10, with Löwdin's projections of the states", "program": "our DFT code", "known_error": "In our tests on 61 crystals, our DFT code and VASP agreed within 0.05 eV on a centre and 1 point on a share nine times in ten, but another choice of orbitals often changes a share by 10 to 60% of itself, and typically moves a centre by 0.1 eV, or by 0.3 for an early metal's d and 0.7 for a metal's p."}, "notes": ["Our DFT code projects the states on free atoms' orbitals, made orthogonal by Löwdin's method, and our own script averages over energy, so counts and shares are approximate.", "A shell's centre is the mean energy of the middle 80% of its filled states, over all its element's atoms, and its marks are the means around their 10% and 90% points. Its count includes its share of the bonds, so a formally empty shell has one too.", "Energies are from the Fermi level, and states are counted down to −17 eV. A shell may have gaps between its marks, so its centre is a mean and needn't be a level. Weight in a distant band can pull a mark far out, and the centre too.", "Densities of states are of both spins, and are converged to about 5%, except beside narrow peaks and in dips. Those at the Fermi level are averaged over about 0.1 eV, so beside a steep edge they take in its tail.", "The rest of the states lies in shells that aren't named, such as most elements' outer s, or in no orbital, as between the atoms.", "These states are calculated without spin–orbit coupling, which would split In 5p, Se 4p and Tl 6p."], "values": {"filled_shells": {"Tl 6s": {"electrons_per_atom": 1.7, "centre_eV": -5.73, "lower_mark_eV": -7.5, "upper_mark_eV": -2.0}, "Tl 6p": {"electrons_per_atom": 1.2, "centre_eV": null, "lower_mark_eV": null, "upper_mark_eV": -1.5}, "In 5s": {"electrons_per_atom": 1.5, "centre_eV": -4.35, "lower_mark_eV": -7.5, "upper_mark_eV": -0.8}, "In 5p": {"electrons_per_atom": 1.4, "centre_eV": null, "lower_mark_eV": null, "upper_mark_eV": -1.3}, "Se 4p": {"electrons_per_atom": 4.5, "centre_eV": -3.13, "lower_mark_eV": -6.5, "upper_mark_eV": -1.5}}, "states_at_the_fermi_level_per_eV_per_atom": 0.14, "mean_states_per_eV_per_atom_in_ranges_from_the_fermi_level": {"−1.5 to 0 eV": 0.22, "−0.3 to 0 eV": 0.11, "0 to 0.3 eV": 0.2, "0 to 1.5 eV": 0.37}, "shares_at_the_fermi_level_percent": {"Tl 6p": 44, "Se 4p": 17, "In 5p": 15, "In 5s": 9, "Tl 6s": 8, "the rest": 7}, "states_at_the_fermi_level_per_eV_per_atom_of_its_element": {"Tl 6s": 0.021, "Tl 6p": 0.13, "In 5s": 0.077, "In 5p": 0.13, "Se 4p": 0.07}}, "structure": {"cell": {"a": 17.263, "b": 4.138, "c": 12.759, "beta": 125.71}, "sites": [["Tl", "4i", 0.0628, 0, 0.1839], ["Tl", "4i", 0.1929, 0, 0.5979], ["Tl", "4i", 0.3332, 0, 0.9468], ["In", "4i", 0.4384, 0, 0.3377], ["Se", "4i", 0.1287, 0, 0.8543], ["Se", "4i", 0.3809, 0, 0.6151]], "relaxed_in": "r²SCAN+rVV10", "starting_structure": "a calculated one from the Alexandria database"}, "ground_state": {"method": "r²SCAN+rVV10", "program": "our DFT code", "energy_above_hull_meV_per_atom": 54, "magnetic_order": "none"}, "notes_on_the_results": {"notes": ["Part of Tl 6p lies far down, among the s bands, which pull its lower mark down to −12.2 eV, and can pull its centre too, which comes out at −4.31 eV, so neither is given as a value.", "Part of In 5p lies far down, among the s bands, which pull its lower mark down to −12.8 eV, and can pull its centre too, which comes out at −4.41 eV, so neither is given as a value.", "Within 1.5 eV of the Fermi level the density of states, per eV and atom and averaged over about 0.1 eV, is highest (0.47) at +1.35 eV. Within 1.5 eV of the Fermi level it is lowest (0.11) at −0.15 eV."]}, "run_times": {"this_property": ["Our DFT code, r²SCAN+rVV10 single point with density of states (12 atoms, 9×9×9 k-mesh, 17×17×17 k-mesh for the density of states): 4.4 min on 16 vCPUs (Intel Xeon)."]}}